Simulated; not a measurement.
{"material": "amorphous Ti₀.₈Si₀.₂O₂ on SiGe", "family": "amorphous insulators on silicon, germanium and other cubic channels", "design": {"channel": "SiGe", "host": "Ti", "guest": "Si", "share": 0.2, "nitrogen": 0}, "what": "one cell of amorphous Ti₀.₈Si₀.₂O₂", "formula": "Ti28O70Si7", "method": "Quenched from the melt with the learned potential PET-MAD, which also gave the vibrations, and relaxed with its cell in r²SCAN (our DFT code). The gap with vibrations is from one snapshot, so its difference from the gap at rest is noisy. A gap is at Γ. It passes over one filled level for every 20 anions, and up to as many empty ones that are spread over fewer than ten atoms. The number of empty levels that are passed over is 1 in r²SCAN, 0 in HSE06, and in dielectric-dependent PBE0 0 at rest and 0 in the snapshot. So those four gaps may not all end on the same level. With no empty level passed over in each, and the same filled ones, the gaps would be 3.50, 4.77, 5.75 and 5.53 eV. Our DFT code is version 0.2.0, and VASP is version 6.6.1, in our patched build r10. PET-MAD gives forces in two ways, as the gradient of its energy and by a quicker direct prediction, which needn't agree with it. This cell was quenched with the gradient, and the glasses in the method's own check against measurements with the direct forces. The optical permittivity is from r²SCAN in VASP.", "check_against_measurements": {"summary": "This method failed its check, against internal photoemission from one group on 12 channels and photoemission from seven groups on silicon. Between channels, a change in the insulator's conduction edge over the channel's valence edge was 0.68 eV off (root mean square), where 0.5 was allowed and predicting no change gives 0.70. A change of insulator was 0.69 eV off for electrons, against 0.64, and 0.87 for holes, against 0.92. Without silica, both were about twice as far off as predicting no change. Against internal photoemission, the conduction edges of insulators other than silica lay 0.5 eV too low on silicon, on average, and 0.5 eV too high on germanium. Barriers for holes were 0.7 eV too high on average, and Al₂O₃'s and HfO₂'s on silicon 0.9 to 2.3 eV too high. Nine of the alloy channels weren't compared, SiGe among them. The channel's gap, which the barrier for electrons subtracts, is unchecked, as are the density, the permittivity and the bonds.", "properties": {}}, "caveats": ["By our own rule, a cell is partly crystallised if its cations' strongest Bragg peak is over half a perfect crystal's. Glassy ones have 0.15 to 0.4 of it, and some lie between.", "The hybrid's gaps of these glasses can miss those of real films by about 2 eV either way. Silica's is 9.9 eV against a measured 8.9 (Afanas'ev and Stesmans, 2000)."], "quench_ps": 14.7, "partly_crystallised": false, "density_g_cm3": 2.739, "optical_permittivity_zz": 3.686, "gap_ev": {"r2scan": 3.571, "hse06": 4.766, "dielectric_dependent_pbe0": 5.752, "dielectric_dependent_pbe0_with_vibrations": 5.53}, "cations": {"Si": {"anions_around": 4.0, "median_bond_angstrom": 1.626}, "Ti": {"anions_around": 4.643, "median_bond_angstrom": 1.84}}, "largest_force_left_ev_angstrom": 0.052, "structure_from_learned_potential": {"lattice_angstrom": [[11.73, 0.0, 0.0], [0.0, 11.73, 0.0], [0.0, 0.0, 11.73]], "sites_fractional": [["O", 0.6927, 0.1126, 0.5672], ["O", 0.9311, 0.4788, 0.4761], ["O", 0.7587, 0.4877, 0.071], ["O", 0.5516, 0.4136, 0.0249], ["O", 0.4426, 0.1096, 0.8545], ["O", 0.6206, 0.603, 0.3894], ["Ti", 0.6774, 0.6884, 0.5063], ["Ti", 0.674, 0.5194, 0.9455], ["Ti", 0.4641, 0.931, 0.1982], ["Ti", 0.8615, 0.4238, 0.1636], ["Ti", 0.8226, 0.1221, 0.4872], ["Si", 0.4593, 0.8601, 0.4608], ["Ti", 0.2128, 0.2565, 0.3618], ["O", 0.3792, 0.5244, 0.838], ["O", 0.1035, 0.992, 0.1241], ["O", 0.8763, 0.8455, 0.9891], ["Ti", 0.2226, 0.3973, 0.1733], ["O", 0.5962, 0.0103, 0.2227], ["O", 0.9026, 0.2535, 0.5271], ["Ti", 0.9326, 0.9791, 0.6929], ["O", 0.0616, 0.7373, 0.0988], ["O", 0.6747, 0.6058, 0.6342], ["Ti", 0.6623, 0.4553, 0.6646], ["Si", 0.5089, 0.542, 0.3378], ["O", 0.1491, 0.1323, 0.3012], ["O", 0.5609, 0.6308, 0.9717], ["O", 0.3995, 0.6329, 0.6312], ["O", 0.195, 0.577, 0.7547], ["O", 0.3571, 0.4185, 0.0808], ["O", 0.0527, 0.1413, 0.9529], ["Ti", 0.704, 0.1105, 0.1948], ["Ti", 0.5423, 0.1251, 0.5339], ["O", 0.8246, 0.9986, 0.8064], ["Ti", 0.3322, 0.6747, 0.764], ["O", 0.7629, 0.0593, 0.0597], ["O", 0.0988, 0.9175, 0.9217], ["O", 0.0506, 0.6733, 0.3621], ["O", 0.1421, 0.3474, 0.0507], ["Ti", 0.0918, 0.716, 0.7124], ["O", 0.4683, 0.9935, 0.4973], ["O", 0.1102, 0.7146, 0.5502], ["O", 0.7777, 0.1343, 0.3351], ["O", 0.4394, 0.1908, 0.0634], ["Ti", 0.2556, 0.4255, 0.7485], ["O", 0.547, 0.4173, 0.2888], ["O", 0.3272, 0.6384, 0.0244], ["O", 0.2627, 0.0693, 0.9844], ["Si", 0.1294, 0.0328, 0.9928], ["O", 0.1285, 0.3644, 0.2994], ["O", 0.3305, 0.8104, 0.4812], ["Si", 0.3998, 0.0837, 0.9824], ["O", 0.2339, 0.7592, 0.2638], ["O", 0.9721, 0.6012, 0.6605], ["Ti", 0.1876, 0.7806, 0.4219], ["O", 0.4076, 0.5325, 0.4309], ["O", 0.5684, 0.7971, 0.5221], ["O", 0.0305, 0.0962, 0.6946], ["O", 0.97, 0.4102, 0.8808], ["O", 0.2679, 0.1279, 0.714], ["O", 0.2998, 0.4325, 0.6011], ["Ti", 0.1429, 0.1952, 0.657], ["O", 0.3313, 0.9991, 0.2318], ["O", 0.647, 0.8642, 0.9325], ["O", 0.2157, 0.5549, 0.1964], ["O", 0.4735, 0.1942, 0.6516], ["O", 0.9137, 0.2979, 0.0881], ["Ti", 0.1786, 0.9913, 0.2581], ["Ti", 0.079, 0.6357, 0.2135], ["Ti", 0.5117, 0.8017, 0.9656], ["Ti", 0.7749, 0.9514, 0.945], ["O", 0.4801, 0.8427, 0.3253], ["O", 0.8325, 0.4244, 0.6743], ["Si", 0.8547, 0.383, 0.5408], ["Ti", 0.0164, 0.7908, 0.9629], ["O", 0.7181, 0.3772, 0.5021], ["Ti", 0.0198, 0.2939, 0.9777], ["O", 0.353, 0.3126, 0.8066], ["Ti", 0.9223, 0.533, 0.8], ["O", 0.0147, 0.6677, 0.8623], ["O", 0.8869, 0.9958, 0.5421], ["O", 0.5551, 0.2211, 0.4159], ["Si", 0.385, 0.1888, 0.7572], ["O", 0.227, 0.7852, 0.7408], ["O", 0.4637, 0.9691, 0.0256], ["Ti", 0.4807, 0.3213, 0.1313], ["O", 0.8328, 0.7065, 0.4847], ["O", 0.7938, 0.3759, 0.2924], ["O", 0.996, 0.8427, 0.7133], ["O", 0.6265, 0.2472, 0.1926], ["O", 0.5213, 0.439, 0.6007], ["O", 0.1286, 0.9148, 0.3895], ["Ti", 0.338, 0.6818, 0.1726], ["O", 0.4301, 0.7758, 0.8446], ["O", 0.1335, 0.3299, 0.7365], ["O", 0.9738, 0.5298, 0.1842], ["Ti", 0.4272, 0.5256, 0.9814], ["Ti", 0.966, 0.6296, 0.5006], ["Si", 0.409, 0.5099, 0.5677], ["O", 0.4466, 0.7909, 0.1174], ["O", 0.4534, 0.5988, 0.2273], ["O", 0.33, 0.3011, 0.2553], ["O", 0.1847, 0.2305, 0.5124], ["O", 0.7951, 0.5826, 0.8633], ["O", 0.6371, 0.4365, 0.8142], ["Ti", 0.6578, 0.3203, 0.3475]]}, "structure_after_r2scan": {"lattice_angstrom": [[11.786, -0.108, 0.022], [-0.108, 11.824, -0.035], [0.022, -0.035, 11.558]], "sites_fractional": [["O", 0.6982, 0.0944, 0.5636], ["O", 0.9329, 0.4794, 0.4704], ["O", 0.7624, 0.4735, 0.0659], ["O", 0.5556, 0.4089, 0.0133], ["O", 0.4403, 0.1021, 0.8442], ["O", 0.6125, 0.5953, 0.3962], ["Ti", 0.673, 0.6888, 0.507], ["Ti", 0.6784, 0.5227, 0.9452], ["Ti", 0.4532, 0.9366, 0.1974], ["Ti", 0.8748, 0.417, 0.1523], ["Ti", 0.826, 0.1135, 0.4794], ["Si", 0.4595, 0.8619, 0.4594], ["Ti", 0.1526, 0.2747, 0.3709], ["O", 0.3816, 0.519, 0.8473], ["O", 0.1031, 0.0056, 0.1278], ["O", 0.8765, 0.84, 0.0021], ["Ti", 0.2144, 0.3981, 0.1788], ["O", 0.5848, 0.0152, 0.2245], ["O", 0.8873, 0.2555, 0.5173], ["Ti", 0.9423, 0.9784, 0.6922], ["O", 0.0792, 0.7457, 0.098], ["O", 0.6701, 0.6106, 0.6387], ["Ti", 0.6621, 0.4595, 0.6619], ["Si", 0.5031, 0.5335, 0.3387], ["O", 0.1228, 0.1313, 0.3289], ["O", 0.559, 0.6269, 0.9828], ["O", 0.3991, 0.6224, 0.63], ["O", 0.1985, 0.5719, 0.7627], ["O", 0.3708, 0.4105, 0.1081], ["O", 0.065, 0.1501, 0.9498], ["Ti", 0.7031, 0.104, 0.1931], ["Ti", 0.5529, 0.123, 0.5281], ["O", 0.832, 0.9836, 0.8054], ["Ti", 0.3317, 0.6673, 0.7636], ["O", 0.761, 0.0522, 0.0569], ["O", 0.0926, 0.9259, 0.9216], ["O", 0.0378, 0.6806, 0.3566], ["O", 0.1598, 0.3636, 0.0317], ["Ti", 0.0959, 0.7163, 0.7105], ["O", 0.4717, 0.9956, 0.4918], ["O", 0.116, 0.7009, 0.546], ["O", 0.7924, 0.1051, 0.3238], ["O", 0.443, 0.1872, 0.0585], ["Ti", 0.2632, 0.421, 0.7688], ["O", 0.5455, 0.4142, 0.2807], ["O", 0.3233, 0.6263, 0.0327], ["O", 0.266, 0.0653, 0.9818], ["Si", 0.1312, 0.0397, 0.9935], ["O", 0.0822, 0.3619, 0.2666], ["O", 0.3316, 0.814, 0.4889], ["Si", 0.4022, 0.0804, 0.9764], ["O", 0.2355, 0.7511, 0.2731], ["O", 0.9707, 0.6068, 0.6587], ["Ti", 0.1912, 0.7819, 0.426], ["O", 0.4011, 0.5137, 0.4306], ["O", 0.568, 0.7997, 0.5187], ["O", 0.0338, 0.1015, 0.7045], ["O", 0.9701, 0.4284, 0.8747], ["O", 0.2774, 0.1422, 0.6884], ["O", 0.2991, 0.4217, 0.6165], ["Ti", 0.1409, 0.2058, 0.6695], ["O", 0.3239, 0.0071, 0.2386], ["O", 0.6484, 0.8564, 0.9346], ["O", 0.21, 0.5514, 0.2083], ["O", 0.4911, 0.1971, 0.6484], ["O", 0.9342, 0.3054, 0.0664], ["Ti", 0.1713, 0.0038, 0.2679], ["Ti", 0.0773, 0.6388, 0.2114], ["Ti", 0.5118, 0.7951, 0.9686], ["Ti", 0.7778, 0.941, 0.9465], ["O", 0.4715, 0.8414, 0.3211], ["O", 0.8294, 0.4288, 0.6697], ["Si", 0.8512, 0.3865, 0.535], ["Ti", 0.0177, 0.7965, 0.9674], ["O", 0.7168, 0.3912, 0.4931], ["Ti", 0.0427, 0.3056, 0.9531], ["O", 0.3672, 0.3091, 0.81], ["Ti", 0.919, 0.5461, 0.8003], ["O", 0.016, 0.6776, 0.8606], ["O", 0.9004, 0.9977, 0.5404], ["O", 0.5807, 0.2164, 0.4077], ["Si", 0.3944, 0.1899, 0.7485], ["O", 0.2336, 0.7806, 0.7385], ["O", 0.463, 0.9675, 0.0232], ["Ti", 0.5004, 0.3173, 0.1202], ["O", 0.8279, 0.7038, 0.4836], ["O", 0.8053, 0.3634, 0.2836], ["O", 0.0115, 0.8456, 0.7002], ["O", 0.6373, 0.2463, 0.1864], ["O", 0.5209, 0.4338, 0.6015], ["O", 0.1294, 0.9122, 0.3912], ["Ti", 0.3383, 0.6806, 0.1795], ["O", 0.4323, 0.7656, 0.8464], ["O", 0.1389, 0.3203, 0.7814], ["O", 0.9689, 0.5421, 0.167], ["Ti", 0.4281, 0.5207, 0.9945], ["Ti", 0.9623, 0.6307, 0.4958], ["Si", 0.4063, 0.4977, 0.5704], ["O", 0.4349, 0.7928, 0.1154], ["O", 0.4551, 0.6007, 0.2307], ["O", 0.2827, 0.3108, 0.2949], ["O", 0.134, 0.2709, 0.5298], ["O", 0.7927, 0.5981, 0.8684], ["O", 0.6437, 0.4395, 0.8135], ["Ti", 0.6645, 0.3306, 0.3413]]}, "run_times": ["r²SCAN and HSE06 on the channel's crystal in our DFT code (8 atoms): 40 s on 16 vCPUs (AMD EPYC).", "melt and quench of the insulator on the channel with PET-MAD, 10 runs (224 atoms): 943 to 1,345 s each on 16 vCPUs (AMD EPYC).", "r²SCAN relaxation of the stack in our DFT code, 10 runs (224 atoms): 167 to 336 s each on 16 vCPUs (AMD EPYC).", "melt, quench and vibrations of the glass with PET-MAD, on its energy's gradient, 6 runs (105 atoms): 3,309 to 5,382 s each on 4 vCPUs (AMD EPYC, Intel Xeon).", "r²SCAN relaxation of the glass in our DFT code, 6 runs (105 atoms): 160 to 700 s each on 16 vCPUs (AMD EPYC).", "levels of the glass in our DFT code, once with HSE06 and twice with dielectric-dependent PBE0, 6 runs (105 atoms): 289 to 649 s each on 16 vCPUs (AMD EPYC, Intel Xeon)."]}